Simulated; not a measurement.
{"formula": "MgHfZn17", "space_group": "R3m", "property": "optical response and colour of a metal", "method": {"name": "r²SCAN", "program": "dft", "known_error": "In our tests on 21 metals, its reflectance near 633 nm missed the measured one by 4 percentage points in the median, but by 19 to 28 in copper, TiN and AuAl₂, and in an earlier test by 38 in VN."}, "notes": ["The spectrum is that of independent particles, without local fields or spin–orbit coupling. The free electrons' damping isn't calculated, but taken as 0.1 eV. The transitions between bands are smeared by 0.1 eV, and their lifetimes, which would smooth peaks and dips, are left out.", "A reflectance is a flat surface's at normal incidence, and the colour is that of its mirror reflection in daylight. They and ε are means over polarisations. The film is free-standing and has that mean ε, and the sunlight is AM1.5G. The sphere is far smaller than the wavelength, and a value for a range is a mean over photon energy. The dip is the lowest clear local minimum from 390 to 750 nm, and its place is only rough.", "The lowest plasmon is taken as the first energy at which ε₁ rises through zero with an ε₂ under 2, or under 5 if that zero is sharp. The strongest peak of energy loss can lie far higher. Over 8 eV ε₁ often grazes zero, so the plasmon can be many eV wide, and another zero could have counted. Its energy hasn't been tested against measurement."], "values": {"unscreened_plasma_energy_of_free_electrons_eV": 4.0, "polarisation_of_plasmon_and_onset": "none, as they are those of the mean ε", "lowest_plasmon_eV": 12.67, "interband_onset_eV": null, "reflectance_percent": {"450 nm": 69, "550 nm": 67, "633 nm": 64, "650 nm": 63}, "permittivity_at_633_nm": {"ε1": -1.6, "ε2": 36}, "dip_in_reflectance": {"wavelength_nm": 660, "reflectance_percent": 63}, "interband_ε2": {"0.5 eV": 98, "0.75 eV": 93, "1 eV": 67, "1.25 eV": 49, "1.5 eV": 39, "2 eV": 37, "3 eV": 22, "5 eV": 4.0}, "plasmonic_quality_−ε1/ε2_at_633_nm": 0.04, "colour_CIELAB": {"L*": 85, "a*": -1, "b*": -2, "C*": 2}, "sunlight_absorbed_by_an_opaque_piece_percent": 31, "daylight_through_a_10_nm_film_percent": 10, "width_of_hyperbolic_range_eV": 0.0, "absorption_of_a_small_sphere_in_water_um2_per_um3": {"400 to 700 nm": 7.9, "700 to 1350 nm": 3.2}, "mean_interband_ε2_from_800_to_2500_nm": 68}, "structure": {"cell": {"a": 8.69, "c": 12.989}, "sites": [["Mg", "3a", 0, 0, 0.0075], ["Hf", "3a", 0, 0, 0.3], ["Zn", "3a", 0, 0, 0.5311], ["Zn", "3a", 0, 0, 0.733], ["Zn", "9b", 0.1666, 0.8334, 0.1206], ["Zn", "9b", 0.167, 0.833, 0.4634], ["Zn", "9b", 0.1741, 0.8259, 0.8129], ["Zn", "18c", 0.003, 0.3091, 0.6322]], "relaxed_in": "r²SCAN", "starting_structure": "a calculated one from the Alexandria database"}, "ground_state": {"method": "r²SCAN", "program": "dft", "energy_above_hull_meV_per_atom": 20, "magnetic_order": "none"}, "notes_on_the_results": {"notes": ["The free electrons' plasma energy is 4.00 eV (4.0 across c and 4.1 along c). The mean ε₁ first rises through zero at 0.55 eV, but with an ε₂ of 107 that is too damped to count as a plasmon. The lowest zero that is sharp, or has little loss, is the plasmon at 12.67 eV.", "The mean ε₂ of the transitions between bands is already over 1 at 0.3 eV, the lowest energy that is looked at, so no onset is given. A clear window, in which it stays under 1 just above the plasmon, is looked for only where the plasmon lies under 5 eV.", "At 633 nm, by axis, ε is 0.77 + 37i across c and −6.4 + 34i along c. Depending on the polarisation, it reflects 63% across c and 65% along c, a contrast of 2 points.", "The absorption of a small sphere of it in water has no strong, clear peak between 0.5 and 5 eV, but rises to 57 μm² per μm³ by 5 eV. The sphere's plasmon needs ε₁ near −3.5 and a small ε₂.", "From 1.88 eV to 2.00 eV, ε₁ is negative for one polarisation and positive for another, and that is the widest of several such stretches. But to count as hyperbolic it has to be larger in size than ε₂ in both, and no such range is 0.05 eV wide. Within that stretch it comes nearest at 1.92 eV, where ε is 0.76 + 36i across c and −6.5 + 34i along c."]}, "run_times": {"this_property": ["r²SCAN single point with independent-particle optics (19 atoms, 200 k-points, 213 bands, k·p interpolation between the k-points): 3.5 min on 4 vCPUs (AMD EPYC)."]}}